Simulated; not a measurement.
{"formula": "CaLaMg10", "space_group": "Pmmm", "property": "electric field gradients and quadrupole couplings", "method": {"name": "r²SCAN", "program": "dft", "known_error": "In our tests on 74 crystals, 83 quadrupole couplings of various elements lay typically 10% from the measured ones, and within 25% four times in five, though small ones can be far off."}, "notes": ["The gradients are for atoms at rest. Vzz is the tensor's principal value of largest size. A coupling is the size of eQVzz/h, for the isotope's tabulated quadrupole moment Q (Stone, IAEA, INDC(NDS)-0833, 2021). A site's number counts its element's sites in the structure's order."], "caution": "Some of these results are doubtful; see the notes after them.", "values": {"sites": {"Ca": {"Vzz_1e21_V_per_m2": 0.98, "asymmetry": 0.29, "isotope": "43Ca", "quadrupole_coupling_size_MHz": 0.966, "highest_NQR_line_MHz": 0.205}, "La": {"Vzz_1e21_V_per_m2": 1.5, "asymmetry": 0.42, "Vzz_axis": "along b", "isotope": "139La", "quadrupole_coupling_size_MHz": 7.48, "highest_NQR_line_MHz": 1.57}, "Mg1": {"Vzz_1e21_V_per_m2": -0.15, "asymmetry": 0.67, "isotope": "25Mg", "quadrupole_coupling_size_MHz": 0.718, "highest_NQR_line_MHz": 0.201}, "Mg2": {"Vzz_1e21_V_per_m2": 1.1, "asymmetry": 0.34, "isotope": "25Mg", "quadrupole_coupling_size_MHz": 5.28, "highest_NQR_line_MHz": 1.55}, "Mg3": {"Vzz_1e21_V_per_m2": -0.65, "asymmetry": 0.77, "isotope": "25Mg", "quadrupole_coupling_size_MHz": 3.12, "highest_NQR_line_MHz": 0.857}, "Mg4": {"Vzz_1e21_V_per_m2": -0.63, "asymmetry": 0.81, "isotope": "25Mg", "quadrupole_coupling_size_MHz": 3.01, "highest_NQR_line_MHz": 0.821}, "Mg5": {"Vzz_1e21_V_per_m2": 0.48, "asymmetry": 0.57, "isotope": "25Mg", "quadrupole_coupling_size_MHz": 2.32, "highest_NQR_line_MHz": 0.66}}}, "structure": {"cell": {"a": 4.972, "b": 6.05, "c": 10.554}, "sites": [["Ca", "1a", 0, 0, 0], ["La", "1g", 0, 0.5, 0.5], ["Mg", "1d", 0.5, 0, 0.5], ["Mg", "1f", 0.5, 0.5, 0], ["Mg", "2q", 0, 0, 0.33], ["Mg", "2r", 0, 0.5, 0.1654], ["Mg", "4v", 0.5, 0.2538, 0.2546]], "relaxed_in": "r²SCAN", "starting_structure": "a calculated one from the Alexandria database"}, "ground_state": {"method": "r²SCAN", "program": "dft", "energy_above_hull_meV_per_atom": 50, "magnetic_order": "none"}, "notes_on_the_results": {"notes": ["At La, a coarser mesh of k-points changes the gradient by 7%.", "At Ca, Mg1, Mg2, Mg3, Mg4 and Mg5, a coarser mesh of k-points may change the gradient by up to a quarter, or by 0.04 × 10²¹ V/m² where it is small.", "Where the asymmetry is near 1, Vzz's sign and axis say little."]}, "run_times": {"this_property": ["r²SCAN single point with electric field gradients, 2 runs (12 atoms): 9 s (280 k-points) and 12 s (594 k-points) on 16 vCPUs (AMD EPYC)."]}}